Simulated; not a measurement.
{"formula": "BaAg2SiSe2S2", "space_group": "C2", "property": "Seebeck coefficient against doping and temperature", "of": {"carriers": "electrons"}, "method": {"name": "Boltzmann equation at a constant relaxation time, on HSE06's bands with spin–orbit coupling, as our own script fitted them to its levels and r²SCAN's", "program": "The DFT code and BoltzTraP2 26.3.1", "known_error": "In our only tests with gaps over 1 eV in r²SCAN, on three oxides and TiCoSb, whose gaps reach 2.2 eV, it fell short of all 14 measured coefficients, typically by a third."}, "notes": ["BoltzTraP2 interpolated the bands from 234 k-points that symmetry leaves distinct, and misses further points near the edges by about 1 meV.", "Each mass is that of one parabolic band with as many electrons and the same conductivity or Seebeck coefficient.", "The values without an axis are for grains of all orientations side by side. In so low a symmetry the axes are the conductivity's principal ones, which are found anew at each doping and temperature.", "While one sign of carrier conducts, the coefficient depends on how the relaxation time changes with energy, and not on its length. The second set of values has scattering in proportion to the density of states, which in doped crystals missed measurements by more, nearly always falling short, and sometimes had the wrong sign.", "Doping only moves the Fermi level in the static crystal's bands, which is crude at 10²¹ per cm³. Phonon drag and polarons are left out, and whether the crystal can be so doped or so heated isn't calculated.", "The remaining notes are on the crystal's structure and ground state.", "r²SCAN+rVV10 puts Cu's and Ag's filled d levels too high, so such a compound's gap is typically 0.6 to 1.1 eV too narrow, and can close."], "caution": "Some of these results are doubtful; see the notes after them.", "structure": {"cell": {"a": 9.661, "b": 8.041, "c": 6.851, "beta": 133.25}, "sites": [["Ag", "2a", 0, 0, 0], ["Ag", "2a", 0, 0.3857, 0], ["Ba", "2b", 0, 0.6792, 0.5], ["Si", "2b", 0, 0.1685, 0.5], ["Se", "4c", 0.1927, 0.3303, 0.8757], ["S", "4c", 0.18, 0.0226, 0.4933]], "relaxed_in": "r²SCAN+rVV10", "starting_structure": "a calculated one from the Open Quantum Materials Database"}, "values": {"net_doping_per_cm3": [1e+18, 1e+19, 1e+20, 1e+21], "seebeck_coefficient_microvolt_per_K": {"300 K": [-320, -142, -51, null], "600 K": [-418, -229, -100, null], "900 K": [-490, -298, -146, null]}, "seebeck_coefficient_with_scattering_by_density_of_states_microvolt_per_K": {"300 K": [-269, -101, 9, null], "600 K": [-355, -166, -18, null], "900 K": [-408, -214, -49, null]}, "seebeck_coefficient_by_axis_microvolt_per_K": {"best conducting": {"300 K": [-321, -142, -48, null], "600 K": [-418, -228, -95, null], "900 K": [-487, -294, -139, null]}, "second": {"300 K": [-320, -141, -50, null], "600 K": [-417, -228, -100, null], "900 K": [-490, -298, -146, null]}, "third": {"300 K": [-319, -140, -58, null], "600 K": [-420, -232, -112, null], "900 K": [-498, -307, -158, null]}}, "conductivity_over_relaxation_time_1e18_per_ohm_m_s": {"300 K": [0.11, 1.1, 8.8, null], "600 K": [0.1, 1.0, 8.4, null], "900 K": [0.091, 0.89, 7.5, null]}, "conductivity_over_relaxation_time_by_axis_1e18_per_ohm_m_s": {"best conducting": {"300 K": [0.15, 1.5, 12, null], "600 K": [0.14, 1.4, 11, null], "900 K": [0.13, 1.2, 10, null]}, "second": {"300 K": [0.11, 1.0, 8.4, null], "600 K": [0.098, 0.96, 7.9, null], "900 K": [0.087, 0.85, 7.2, null]}, "third": {"300 K": [0.072, 0.69, 5.8, null], "600 K": [0.066, 0.65, 5.7, null], "900 K": [0.06, 0.59, 5.3, null]}}, "undoped_seebeck_coefficient_microvolt_per_K": {"900 K": -200}, "undoped_seebeck_coefficient_with_scattering_by_density_of_states_microvolt_per_K": {"900 K": -438}, "undoped_seebeck_coefficient_by_axis_microvolt_per_K": {"best conducting": {"900 K": -233}, "second": {"900 K": -166}, "third": {"900 K": -185}}, "undoped_conductivity_over_relaxation_time_1e18_per_ohm_m_s": {"900 K": 0.00015}, "undoped_conductivity_over_relaxation_time_by_axis_1e18_per_ohm_m_s": {"best conducting": {"900 K": 0.0002}, "second": {"900 K": 0.00015}, "third": {"900 K": 0.0001}}, "undoped_carriers_of_each_sign_per_cm3": {"900 K": 990000000000000.0}, "fermi_level_above_the_conduction_band_bottom_eV": {"300 K": [-0.03, 0.05, 0.26, null], "600 K": [-0.12, 0.02, 0.23, null], "900 K": [-0.24, -0.05, 0.19, null]}, "conductivity_mass_in_electron_masses": {"300 K": [0.26, 0.26, 0.32, null], "600 K": [0.28, 0.28, 0.34, null], "900 K": [0.31, 0.32, 0.37, null]}, "seebeck_mass_in_electron_masses": {"300 K": [0.26, 0.26, 0.37, null], "600 K": [0.28, 0.29, 0.39, null], "900 K": [0.33, 0.33, 0.42, null]}, "highest_power_factor_over_relaxation_time_1e10_W_per_m_K2_s": {"300 K": 2.8, "600 K": 9.5, "900 K": 18}, "doping_at_that_power_factor_per_cm3": {"300 K": 2e+20, "600 K": 2e+20, "900 K": 2e+20}, "seebeck_coefficient_at_that_power_factor_microvolt_per_K": {"300 K": -43, "600 K": -77, "900 K": -109}, "with_a_coefficient_of_at_least_100_microvolt_per_K": {"highest_power_factor_over_relaxation_time_1e10_W_per_m_K2_s": {"300 K": 2.2, "600 K": 8.4}, "doping_at_that_power_factor_per_cm3": {"300 K": 1e+19, "600 K": 1e+20}, "seebeck_coefficient_at_that_power_factor_microvolt_per_K": {"300 K": -132, "600 K": -100}}, "gap_of_these_bands_eV": 1.59}, "ground_state": {"method": "r²SCAN+rVV10", "program": "dft", "energy_above_hull_meV_per_atom": 12, "magnetic_order": "none"}, "notes_on_the_results": {"notes": ["The bands are r²SCAN's, corrected by a fit to HSE06's own levels at 41 k-points. Near the edges the fit misses a point that is left out of it by about 1 meV, on average.", "The bands have a gap of 1.59 eV, against a gap of 1.07 eV in r²SCAN with spin–orbit coupling.", "Within 0.3 eV of their bottom, the conduction bands have minima at Γ (one valley) and at the zone-boundary point k = (0, 1, 0) (one valley, 0.25 eV higher). Here k is in the reciprocal axes of the conventional cell. Valleys with a barrier of under 15 meV between them count as one.", "The undoped values hang on the gap, and the coefficient above all on the assumption that electrons and holes have the same relaxation time. At 900 K they hold only for a perfect crystal, since a real one's defects can outnumber so few carriers. At 900 K the coefficient can be tens of μV/K off, since the sums count no state over 18 kT from the Fermi level. At 300 and 600 K the gap is too wide for the sums to give them.", "A null Seebeck coefficient at one doping is where the Fermi level would lie over 0.5 eV beyond the gap, which wasn't calculated.", "The highest power factor is sought among the dopings of 10¹⁷ to 10²¹ per cm³ that give the coefficient the carriers' own sign, and leave the Fermi level within 0.5 eV of the gap. At 300 and 600 K its coefficient is under 100 μV/K in size, so the carriers' own conduction of heat would leave a poor thermoelectric."]}, "run_times": {"this_property": ["r²SCAN single point, 2 runs (8 atoms): 12 s (60 k-points) and 20 s (192 k-points) on 4 vCPUs (AMD EPYC).", "r²SCAN single point with band energies, 2 runs (8 atoms, 60 k-points): 31 s (bands at 116 k-points) and 43 s (bands at 20 k-points) on 4 vCPUs.", "r²SCAN+SOC single point with band energies, 6 runs (8 atoms, 60 k-points): from 16 s (bands at 19 k-points) to 60 s (bands at 105 k-points) on 16 vCPUs (Intel Xeon), summing to 3.0 min.", "Gaussian-process model of a hybrid's correction to the bands, 3 runs: 1 s each on 4 vCPUs (AMD EPYC), summing to 3 s.", "HSE06+SOC single point with band energies, 2 runs (8 atoms, 3×3×3 k-mesh, light settings): 2.9 min (bands at 13 k-points) and 3.3 min (bands at 18 k-points) on 16 vCPUs (Intel Xeon).", "BoltzTraP2, band interpolation and Boltzmann transport (8 atoms, 6 bands, 234 irreducible k-points): 12 s on 4 vCPUs (AMD EPYC).", "BoltzTraP2, band interpolation and search for valleys (8 atoms, 6 bands, 234 irreducible k-points): 10 s on 4 vCPUs (AMD EPYC).", "Together these used 2.6 vCPU-hours."]}}